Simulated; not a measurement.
{"material": "amorphous SiO₂/largely crystalline HfO₂ with an oxide layer of 50% Ba and 50% Nb", "family": "dipole layers between amorphous silica and largely crystalline hafnia", "design": {"dopant": "Ba", "codopant": "Nb", "share": 50}, "added_cations_1e14_per_cm2": {"Ba": 3.63, "Nb": 3.63}, "method": "Learned potentials made this structure. NEP89 quenched the two films, and PET-MAD relaxed them, and then, with every mass set to 25 u, melted the middle of the stack at 5000 K, held it at 3200 K for 4.5 ps, cooled it to 1400 K in 9 ps and then to 100 K, and relaxed it. r²SCAN at 500 eV (PAW, Γ point, dipole correction) then relaxed it for up to 12 steps, towards 0.12 eV/Å. Atoms tagged 0 stayed where the potentials put them, and those tagged 2 moved as one body. The undoped stacks' and crystalline oxides' values were calculated beforehand in the DFT code, with the same PAW files. A threshold shift is the vacuum step of a blank, which is the same stack with a layer of HfO₂, less this stack's.", "check_against_measurements": "This method missed its check: for six elements, differences between mean shifts were 0.32 V off, where 0.25 was allowed and predicting no change gives 0.44. That supports a large change's direction, and not its size. The other quantities are unchecked. No measured shift was compared for Ba. No measured shift was compared for Nb.", "limits": "There is no silicon channel, gate metal or fixed charge, and the layer was put at the interface by hand. The potentials have no explicit long-range electrostatics. PET-MAD's energies favour large dipoles more than r²SCAN's do, so it probably exaggerates differences between layers. The slab's free faces can set its gap. The melt's height is fixed by an assumed volume for each oxide, which the added thickness mostly repeats.", "note": "This is one small glass. Its step scatters from glass to glass by 0.6 to 1.2 V, depending on the layer, so only the mean of many is a prediction. A state's shares are as the DFT code divides it among the atoms, and another division would give other shares.", "zero_of_the_shifts": "The blank only adds HfO₂ to HfO₂, which should shift nothing, yet its vacuum step lies 0.26 ± 0.05 V from that of the stack with no layer, for an unknown cause. So the zero of these shifts is unsure by about that much, and those from the blank were mostly more negative than the measured ones.", "threshold_shift_of_all_cells_V": {"mean": -0.804, "standard_error": 0.074, "cells": 128, "mean_from_the_stack_with_no_layer": -0.539}, "r2SCAN": {"vacuum_step_hafnia_less_silica_eV": -2.204, "slab_gap_eV": 2.58, "highest_filled_state_shares": {"O": 0.94, "Si": 0.04, "Hf": 0.0, "Ba": 0.02, "Nb": 0.0}, "lowest_empty_state_shares": {"O": 0.33, "Si": 0.0, "Hf": 0.08, "Ba": 0.01, "Nb": 0.59}, "threshold_shift_V": 0.427, "largest_force_left_eV_per_angstrom": 0.035, "dopants": {"Ba": {"effective_coordination_number": 4.84, "oxygen_bond_angstrom": 2.637, "share_of_its_oxygens_on_Si": 0.39, "share_of_its_oxygens_on_Hf": 0.5}, "Nb": {"effective_coordination_number": 5.13, "oxygen_bond_angstrom": 1.945, "share_of_its_oxygens_on_Si": 0.16, "share_of_its_oxygens_on_Hf": 0.68}}, "Si_O_Si_bridges": 44, "oxygens_on_one_Si": 8, "O_O_bonds": 0}, "structure_from_the_learned_potentials": {"cell_angstrom": [10.5, 10.5, 30.0], "elements": "O O Si O Si Si Si O O O O Si O O O O O O O Si O Si O Si O Si Si O O Si O Si O O O O O Si O O Si O Si Si O O Si O O O O Si Si O O O Si O Si O O O O O O O O Si O Si Si O O O O O Hf O O Hf Hf Hf O O Hf O O O O O Hf O O Hf Hf Hf Hf O O O O O Hf O Hf O O O Hf O O O O O O O Hf Hf Hf Hf Hf O Hf Hf O O O O O O Hf O O Hf O O O Hf O O Hf O O O Ba Ba Nb O O Nb O O O Ba O Nb O O Ba O O O Nb O O O", "tags": "1010111001001001011010101001001001000011101110100000010011100111011000101121211111112112222112121211112112212112222211111121211111112111122111111111111111111111111111", "positions_angstrom": [[3.412, 1.285, 9.99], [4.858, 1.587, 7.629], [5.041, 6.954, 9.491], [4.294, 5.002, 6.707], [0.561, 6.8, 11.355], [4.381, 1.562, 11.245], [2.681, 3.183, 13.117], [9.667, 4.363, 6.112], [8.791, 8.791, 8.255], [7.041, 7.455, 14.644], [9.619, 6.216, 7.775], [8.195, 3.984, 6.733], [4.514, 6.055, 10.734], [8.882, 0.385, 5.16], [7.023, 5.058, 6.376], [9.882, 3.823, 10.564], [2.601, 3.229, 5.896], [1.035, 8.112, 12.23], [9.31, 0.372, 9.726], [2.325, 1.642, 5.997], [3.522, 1.847, 12.614], [7.65, 1.052, 6.006], [5.602, 8.342, 10.161], [9.894, 7.629, 8.512], [5.346, 0.27, 11.458], [5.708, 5.776, 6.964], [1.197, 8.036, 6.236], [9.536, 3.241, 13.258], [0.794, 8.129, 7.833], [0.125, 5.529, 6.681], [7.3, 4.637, 10.759], [8.999, 10.402, 8.261], [2.305, 1.253, 7.6], [8.81, 8.97, 16.25], [0.942, 1.291, 5.254], [7.701, 0.554, 7.558], [5.988, 5.991, 8.552], [3.509, 1.893, 8.506], [5.682, 8.525, 12.757], [6.472, 3.381, 13.172], [3.302, 5.829, 11.764], [0.524, 9.231, 5.383], [5.032, 9.167, 11.442], [2.558, 8.378, 12.827], [1.32, 3.3, 12.236], [8.339, 3.732, 8.329], [10.372, 4.048, 12.107], [3.242, 3.494, 8.516], [4.696, 9.592, 7.072], [5.389, 7.23, 6.303], [7.774, 2.646, 5.954], [4.857, 0.524, 6.371], [4.173, 8.086, 6.98], [7.781, 2.347, 10.848], [3.883, 7.493, 8.474], [3.593, 0.827, 5.388], [8.374, 3.636, 9.959], [2.445, 3.004, 18.215], [6.646, 3.34, 11.592], [1.544, 5.079, 7.341], [6.196, 0.616, 5.473], [6.729, 9.83, 14.802], [10.364, 5.674, 12.334], [10.172, 7.299, 10.105], [0.556, 6.672, 5.615], [8.327, 9.04, 12.742], [5.242, 2.868, 10.895], [10.387, 0.167, 5.74], [2.803, 8.039, 6.12], [2.924, 4.26, 7.111], [7.066, 8.747, 13.604], [10.269, 0.291, 7.351], [5.072, 2.73, 21.503], [8.53, 1.043, 22.056], [6.108, 4.516, 23.016], [2.652, 9.808, 22.05], [1.834, 6.262, 23.993], [5.03, 6.25, 21.602], [8.039, 4.616, 18.273], [1.36, 6.482, 20.402], [4.352, 2.799, 19.052], [2.6, 9.469, 16.217], [10.415, 1.376, 15.7], [8.5, 8.005, 22.002], [9.519, 1.013, 23.77], [3.185, 1.23, 20.118], [8.429, 1.03, 18.164], [6.107, 1.015, 23.023], [8.305, 2.763, 24.117], [3.163, 8.014, 23.954], [6.996, 6.268, 22.398], [2.984, 9.35, 18.325], [7.832, 2.73, 20.341], [1.834, 9.759, 23.996], [4.061, 7.994, 22.073], [6.997, 2.764, 22.398], [1.566, 2.848, 20.166], [8.303, 6.258, 24.113], [7.445, 6.328, 20.337], [0.548, 8.282, 20.722], [7.68, 9.905, 20.467], [9.881, 6.399, 19.424], [9.52, 4.514, 23.758], [10.054, 9.78, 19.167], [7.152, 2.691, 18.111], [3.159, 1.011, 23.944], [0.082, 2.756, 23.054], [3.405, 9.073, 11.605], [6.997, 9.765, 22.401], [8.498, 4.574, 22.004], [2.567, 6.23, 22.134], [8.302, 9.759, 24.123], [0.081, 6.261, 23.057], [0.081, 9.759, 23.066], [6.106, 8.015, 23.024], [0.794, 4.509, 24.83], [4.088, 4.494, 22.1], [4.028, 1.012, 22.07], [6.089, 9.722, 19.165], [9.135, 4.509, 20.038], [1.677, 2.244, 16.475], [5.805, 1.257, 19.132], [9.519, 8.014, 23.766], [9.024, 8.162, 20.006], [3.161, 4.515, 23.942], [0.669, 1.021, 20.738], [5.9, 4.146, 19.378], [0.623, 4.597, 20.78], [5.354, 7.737, 19.194], [1.16, 0.744, 17.939], [9.983, 10.476, 17.084], [5.139, 9.734, 21.27], [0.793, 1.014, 24.84], [9.222, 1.116, 20.082], [3.009, 7.866, 20.287], [7.776, 2.599, 16.098], [3.26, 4.198, 20.25], [1.833, 2.76, 23.991], [0.792, 8.008, 24.838], [6.792, 6.592, 16.984], [1.697, 9.932, 19.883], [5.332, 2.898, 17.226], [4.54, 5.707, 18.031], [2.564, 2.705, 22.144], [10.207, 6.49, 16.642], [5.392, 1.449, 14.966], [3.574, 7.346, 18.303], [8.579, 5.058, 15.175], [7.688, 8.477, 18.463], [7.054, 8.502, 16.379], [3.565, 4.468, 12.606], [5.801, 9.697, 17.168], [3.263, 6.903, 12.997], [5.771, 5.285, 14.836], [1.934, 6.01, 10.909], [9.24, 3.408, 15.211], [3.664, 7.739, 16.464], [2.546, 9.188, 14.184], [9.758, 0.357, 11.984], [1.899, 6.456, 18.46], [0.252, 3.892, 16.231], [0.766, 8.944, 16.525], [6.341, 5.908, 18.728], [10.133, 2.862, 19.336], [3.079, 0.876, 16.008], [2.536, 3.139, 14.702]]}, "structure_after_r2SCAN": {"cell_angstrom": [10.5, 10.5, 30.0], "elements": "O O Si O Si Si Si O O O O Si O O O O O O O Si O Si O Si O Si Si O O Si O Si O O O O O Si O O Si O Si Si O O Si O O O O Si Si O O O Si O Si O O O O O O O O Si O Si Si O O O O O Hf O O Hf Hf Hf O O Hf O O O O O Hf O O Hf Hf Hf Hf O O O O O Hf O Hf O O O Hf O O O O O O O Hf Hf Hf Hf Hf O Hf Hf O O O O O O Hf O O Hf O O O Hf O O Hf O O O Ba Ba Nb O O Nb O O O Ba O Nb O O Ba O O O Nb O O O", "tags": "1010111001001001011010101001001001000011101110100000010011100111011000101121211111112112222112121211112112212112222211111121211111112111122111111111111111111111111111", "positions_angstrom": [[3.425, 1.28, 9.984], [4.858, 1.587, 7.629], [5.1, 7.022, 9.448], [4.294, 5.002, 6.707], [0.636, 6.878, 11.296], [4.432, 1.602, 11.193], [2.733, 3.286, 12.971], [9.667, 4.363, 6.112], [8.791, 8.791, 8.255], [7.19, 7.593, 14.459], [9.619, 6.216, 7.775], [8.195, 3.984, 6.733], [4.627, 6.202, 10.759], [8.882, 0.385, 5.16], [7.023, 5.058, 6.376], [9.937, 3.925, 10.452], [2.601, 3.229, 5.896], [1.1, 8.201, 12.154], [9.324, 0.398, 9.712], [2.325, 1.642, 5.997], [3.58, 1.929, 12.558], [7.65, 1.052, 6.006], [5.711, 8.442, 9.989], [9.894, 7.629, 8.512], [5.399, 0.319, 11.42], [5.708, 5.776, 6.964], [1.197, 8.036, 6.236], [9.603, 3.312, 13.093], [0.794, 8.129, 7.833], [0.125, 5.529, 6.681], [7.336, 4.686, 10.716], [8.999, 10.402, 8.261], [2.305, 1.253, 7.6], [8.869, 9.17, 15.998], [0.942, 1.291, 5.254], [7.701, 0.554, 7.558], [5.988, 5.991, 8.552], [3.509, 1.893, 8.506], [5.774, 8.519, 12.579], [6.5, 3.438, 13.099], [3.366, 5.946, 11.704], [0.524, 9.231, 5.383], [5.121, 9.213, 11.291], [2.643, 8.484, 12.679], [1.402, 3.356, 12.048], [8.339, 3.732, 8.329], [10.462, 4.119, 11.974], [3.242, 3.494, 8.516], [4.696, 9.592, 7.072], [5.389, 7.23, 6.303], [7.774, 2.646, 5.954], [4.857, 0.524, 6.371], [4.173, 8.086, 6.98], [7.846, 2.397, 10.83], [3.883, 7.493, 8.474], [3.593, 0.827, 5.388], [8.414, 3.685, 9.933], [2.426, 3.261, 17.965], [6.682, 3.384, 11.524], [1.544, 5.079, 7.341], [6.196, 0.616, 5.473], [6.816, 9.966, 14.515], [10.491, 5.727, 12.281], [10.177, 7.318, 10.094], [0.556, 6.672, 5.615], [8.435, 9.102, 12.508], [5.292, 2.898, 10.809], [10.387, 0.167, 5.74], [2.803, 8.039, 6.12], [2.924, 4.26, 7.111], [7.172, 8.829, 13.369], [10.269, 0.291, 7.351], [5.048, 2.961, 21.212], [8.498, 1.264, 21.766], [6.084, 4.75, 22.718], [2.63, 10.033, 21.755], [1.809, 6.496, 23.695], [5.018, 6.483, 21.298], [8.015, 4.834, 17.999], [1.346, 6.706, 20.097], [4.332, 3.055, 18.779], [2.673, 9.707, 15.977], [10.418, 1.582, 15.463], [8.48, 8.236, 21.709], [9.494, 1.247, 23.473], [3.16, 1.473, 19.835], [8.407, 1.222, 17.908], [6.082, 1.249, 22.725], [8.28, 2.997, 23.819], [3.139, 8.248, 23.656], [6.972, 6.502, 22.1], [3.031, 9.596, 18.078], [7.824, 2.954, 20.062], [1.809, 9.993, 23.698], [4.042, 8.227, 21.78], [6.973, 2.998, 22.1], [1.541, 3.075, 19.892], [8.278, 6.492, 23.815], [7.455, 6.565, 20.055], [0.531, 8.499, 20.449], [7.659, 10.121, 20.18], [9.875, 6.626, 19.113], [9.496, 4.748, 23.46], [10.048, 9.995, 18.896], [7.138, 2.906, 17.863], [3.135, 1.245, 23.646], [0.058, 2.989, 22.756], [3.497, 9.056, 11.409], [6.973, 9.999, 22.103], [8.474, 4.81, 21.709], [2.55, 6.464, 21.845], [8.278, 9.993, 23.826], [0.057, 6.495, 22.759], [0.056, 9.993, 22.768], [6.082, 8.249, 22.727], [0.769, 4.742, 24.532], [4.065, 4.735, 21.814], [4.005, 1.246, 21.778], [6.068, 9.966, 18.863], [9.13, 4.741, 19.748], [1.662, 2.47, 16.262], [5.784, 1.492, 18.855], [9.494, 8.248, 23.468], [9.018, 8.377, 19.718], [3.137, 4.749, 23.644], [0.645, 1.245, 20.486], [5.902, 4.368, 19.149], [0.599, 4.831, 20.501], [5.351, 7.971, 18.929], [1.138, 0.988, 17.752], [9.997, 10.682, 16.831], [5.112, 9.974, 20.976], [0.769, 1.248, 24.542], [9.21, 1.334, 19.805], [3.003, 8.061, 19.997], [7.769, 2.785, 15.883], [3.233, 4.448, 19.977], [1.808, 2.994, 23.693], [0.768, 8.242, 24.54], [6.765, 6.804, 16.746], [1.675, 10.188, 19.587], [5.323, 3.161, 16.973], [4.526, 5.914, 17.793], [2.544, 2.938, 21.857], [10.29, 6.72, 16.27], [5.449, 1.579, 14.803], [3.582, 7.566, 18.041], [8.593, 5.227, 14.892], [7.676, 8.723, 18.17], [7.101, 8.71, 16.136], [3.634, 4.557, 12.484], [5.799, 9.924, 16.859], [3.28, 6.993, 12.964], [5.8, 5.47, 14.617], [2.021, 6.13, 10.818], [9.242, 3.579, 15.009], [3.714, 7.964, 16.209], [2.669, 9.426, 13.948], [9.862, 0.484, 11.939], [1.891, 6.686, 18.158], [0.237, 4.095, 16.032], [0.834, 9.213, 16.263], [6.332, 6.124, 18.467], [10.114, 3.086, 19.061], [3.096, 1.121, 15.83], [2.511, 3.347, 14.541]]}, "run_times": ["melt and quench of 2 cells with the learned potential PET-MAD, 64 runs (166 atoms): 2,887 to 5,037 s each on 4 vCPUs (AMD EPYC, Intel Xeon).", "r²SCAN relaxation, 128 runs (166 atoms): 111 to 1,310 s each on 16 vCPUs (AMD EPYC, Intel Xeon).", "HSE06 single point, 4 runs (166 atoms): 377 to 458 s each on 16 vCPUs (AMD EPYC)."]}